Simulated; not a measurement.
{"subject": "Diffusion of Sn along the coincidence interface of Ru(0001) with Si-terminated 3C-SiC(111)", "series": ["Solutes and the host's own atoms diffusing along the coincidence interface of Ru(0001) with Si-terminated 3C-SiC(111), in which the moving element changes", "Diffusion of Sn along interfaces of Ru (hcp), in which the liner or cap changes"], "method": "Plane-wave PAW r²SCAN, at a cutoff of 450 eV, with no spin–orbit coupling, zero-point energy, tunnelling or entropy. The periodic cell has 156 sites and one defect, 9.4 Å from its images. Its size is fixed, as are the atoms at its second interface, 14.8 Å away through the Ru and 10.3 Å on the other side. The perfect crystal's cell has 96 sites, and meshes that are about as dense. A learned potential proposed the defect's forms and the hops between them, some of several atoms at once, from 4.5 Å into the Ru, where heights are negative, to 1.0 Å beyond the interface. The guest wasn't tried on the sites of the SiC or inside that, where it may lie lower. An optimiser of ours then relaxed on r²SCAN's forces the forms that might be lowest, and the forms and saddles of the lowest routes, aiming at 0.03 eV/Å, on 6 k-points and with a Gaussian smearing of 0.25 eV. Those runs had no spin. It passed by those of the host's hops that the potential, corrected by the case's DFT results, put about 0.3 eV or more under their route's top. Hops in which atoms pass from site to site in a ring round the cell were left out. Each relaxed hop was traced from end to end, in steps that move no atom by more than about 1 Å, so a short one may have no points but its ends and its top. No frequencies were calculated. Each energy is a single point on 31 k-points, with a search for lower electronic states, extrapolated from a smearing of 0.15 eV. There the program solves a few k-points and interpolates to the rest, and the search's trials take a coarser mesh. The other methods are such single points on r²SCAN's deciding structures, on 31 k-points, scaled to their own volume of Ru: PBEsol (390 eV, lengths × 0.9954) and RPBE (390 eV, lengths × 1.0116). Lengths, charges and moments are r²SCAN's. A route is a chain of hops that carries Sn on without end, at least partly along the named direction, and its migration barrier is its highest point over that defect's lowest form. A guest and its vacancy or extra atom travel together, within about half the cell's width, so routes on which they part are left out. Each activation energy counts from the lowest state in its own cell, so where the interface binds the mover it can have a higher one than the crystal and still carry more. An activation energy adds the cost of forming that defect from the lowest state of Sn in the same cell, with the host's atoms taken from or given to the perfect crystal.", "known_errors": "In random cases without a gap, a second search, twice as hard and on another potential, changed the easiest direction's value by 0.03 eV on average (2% of the mean value), and by over 0.1 eV in 4 of 32, and the other direction's by 0.02 eV on average (1% of the mean value), and by over 0.1 eV in 3 of 32. In tests, mostly of metals' grain boundaries, a new search in a cell of about twice the area changed the easiest direction's value by 0.15 eV on average (8% of the mean value), and by over 0.1 eV in 7 of 12, and the other direction's by 0.13 eV on average (6% of the mean value), and by over 0.1 eV in 3 of 11. One ordered boundary or interface at 0 K isn't a real one, which is more disordered and has many routes.", "lab_check": "This sort missed its lab check, of activation energies along wires' interfaces. Differences between liners or caps were off by 0.39 eV, or 128% of their measured size. Real liners and caps are often amorphous, and ours are crystals.", "clean_interface": {"method": "r²SCAN", "surface_cells_of_wire_and_partner": [4, 3], "angle_between_their_shortest_lattice_vectors_deg": 30.0, "wire_strain_percent": 0, "partner_principal_strains_percent": [1.4, 1.4], "wire_thickness_A": 14.8, "partner_thickness_A": 10.3, "wire_atoms_in_a_full_layer": 12, "wire_atoms_added_at_the_interface": 0, "wires_outer_layers": [{"atoms": 12, "spacing_from_the_partners_first_layer_A": 2.27}], "pairs_across_the_interface": {"Ru-C": {"shortest_A": 2.71}, "Ru-Si": {"shortest_A": 2.44, "within_3.08_A": {"pairs_per_nm2": 23.7, "mean_A": 2.65}}}, "work_of_separation_J_m2": 4.11, "work_of_parting_one_layer_within_the_wire_J_m2": 5.15, "found_by": "learned potentials' searches over translations and the number of the wire's atoms, with the lowest forms relaxed in r²SCAN. The orientation and termination were chosen, and the interface was kept sharp."}, "in_the_perfect_crystal": [{"defect": "Sn on a site", "searched": {"PET-MAD": {"starts": 5, "forms": 1}, "r²SCAN": {"forms": 1}}, "forms": [{"form": "A", "Sn": {"neighbours_A": {"Ru": [2.72, 2.72, 2.72, 2.72, 2.72, 2.72, 2.76, 2.76, 2.76, 2.76, 2.76, 2.77]}, "next_atom_beyond_those_A": 3.78, "Voronoi_volume_A3": 14.5, "from_the_nearest_Ru_site_A": 0.0, "Bader_charge_e": 0.64}, "over_the_lowest_form_eV": {"r²SCAN": 0.0}}], "lowest_form_over_the_lowest_state_of_Sn_here_eV": {"r²SCAN": 0.0, "PBEsol": 0.0, "RPBE": 0.0}}, {"defect": "Sn in place of Ru, with one Ru vacancy", "searched": {"PET-MAD": {"starts": 40, "forms": 8, "paths": 30}, "r²SCAN": {"forms": 3, "paths": 3, "further_tops_looked_at": 3}}, "forms": [{"form": "A", "Sn": {"neighbours_A": {"Ru": [2.66, 2.66, 2.69, 2.69, 2.76, 2.76, 2.77, 2.82, 2.82, 2.83, 2.83]}, "next_atom_beyond_those_A": 3.67, "Voronoi_volume_A3": 16.1, "from_the_nearest_Ru_site_A": 0.16, "Bader_charge_e": 0.6}, "emptiest_Ru_site_before_it_was_emptied": {"neighbours_A": {"Ru": [2.64, 2.64, 2.64, 2.64, 2.64, 2.64, 2.7, 2.7, 2.7, 2.7, 2.7, 2.7]}, "next_atom_beyond_those_A": 3.78, "Voronoi_volume_A3": 13.5}, "nearest_atom_to_that_site_now_A": 2.48, "Sn_to_that_A": 2.48, "over_the_lowest_form_eV": {"r²SCAN": 0.0}}, {"form": "B", "Sn": {"neighbours_A": {"Ru": [2.68, 2.68, 2.7, 2.71, 2.71, 2.73, 2.77, 2.77, 2.81, 2.82, 2.9]}, "next_atom_beyond_those_A": 3.67, "Voronoi_volume_A3": 16.0, "from_the_nearest_Ru_site_A": 0.13, "Bader_charge_e": 0.59}, "emptiest_Ru_site_before_it_was_emptied": {"neighbours_A": {"Ru": [2.64, 2.64, 2.64, 2.64, 2.64, 2.64, 2.7, 2.7, 2.7, 2.7, 2.7, 2.7]}, "next_atom_beyond_those_A": 3.78, "Voronoi_volume_A3": 13.5}, "nearest_atom_to_that_site_now_A": 2.57, "Sn_to_that_A": 2.57, "over_the_lowest_form_eV": {"r²SCAN": 0.1}}], "lowest_form_over_the_lowest_state_of_Sn_here_eV": {"r²SCAN": 2.25, "PBEsol": 2.44, "RPBE": 2.1}, "main_hops": [{"hop": 1, "between_forms": ["B", "B"], "atoms_that_move_A": [["Sn", 2.44]], "Sn_at_the_top": {"neighbours_A": {"Ru": [2.46, 2.52, 2.52, 2.59, 2.9, 2.9, 2.91, 2.91]}, "next_atom_beyond_those_A": 3.49, "Voronoi_volume_A3": 17.8, "Bader_charge_e": 0.67}, "top_over_its_two_ends_eV": {"r²SCAN": [0.96, 0.96]}, "top_over_the_lowest_form_eV": {"r²SCAN": 1.06}}, {"hop": 2, "between_forms": ["B", "one that isn't listed"], "atoms_that_move_A": [["Ru", 2.6]], "Ru_at_the_top": {"neighbours_A": {"Ru": [2.38, 2.44, 2.44, 2.54, 2.79, 2.79, 2.84, 2.84]}, "next_atom_beyond_those_A": 3.42, "Voronoi_volume_A3": 16.8, "Bader_charge_e": 0.08}, "top_over_the_lowest_form_eV": {"r²SCAN": 2.52}}, {"hop": 3, "between_forms": ["B", "B"], "atoms_that_move_A": [["Ru", 2.8]], "Ru_at_the_top": {"neighbours_A": {"Ru": [2.35, 2.48, 2.48, 2.79, 2.79, 2.79, 2.79], "Sn": [2.63]}, "next_atom_beyond_those_A": 3.43, "Voronoi_volume_A3": 16.9, "Bader_charge_e": -0.01}, "top_over_its_two_ends_eV": {"r²SCAN": [2.44, 2.44]}, "top_over_the_lowest_form_eV": {"r²SCAN": 2.53}}], "lowest_route_in_any_direction": {"hops_in_a_repeat": 5, "repeat_A": 2.7, "highest_hop": 3, "migration_barrier_eV": {"r²SCAN": 2.53, "PBEsol": 2.62, "RPBE": 2.34}}}, {"defect": "Sn as an interstitial, or on a site beside an interstitial Ru atom", "not_calculated": "The learned potential put this defect's forms, and any routes that it found, over 1 eV above another's."}], "at_the_interface": [{"defect": "Sn on a site", "searched": {"PET-OMAD": {"starts": 20, "forms": 4}, "r²SCAN": {"forms": 2}}, "forms": [{"form": "A", "Sn": {"height_A": -1.07, "neighbours_A": {"Ru": [2.67, 2.67, 2.67, 2.77, 2.77, 2.77, 2.81, 2.81, 2.81], "C": [2.82], "Si": [2.95, 2.95, 2.96]}, "next_atom_beyond_those_A": 3.79, "Voronoi_volume_A3": 15.3, "from_the_nearest_Ru_site_A": 0.04, "Bader_charge_e": 0.65}, "over_the_lowest_form_eV": {"r²SCAN": 0.0}}], "lowest_form_over_the_lowest_state_of_Sn_here_eV": {"r²SCAN": 0.0, "PBEsol": 0.0, "RPBE": 0.0}}, {"defect": "Sn in place of Ru, with one Ru vacancy", "searched": {"PET-OMAD": {"starts": 88, "forms": 58, "paths": 162}, "r²SCAN": {"forms": 8, "paths": 6, "further_tops_looked_at": 2}}, "forms": [{"form": "A", "Sn": {"height_A": -1.1, "neighbours_A": {"Si": [2.57], "Ru": [2.7, 2.72, 2.73, 2.77, 2.77, 2.8, 2.82, 2.93]}, "next_atom_beyond_those_A": 3.34, "Voronoi_volume_A3": 17.6, "from_the_nearest_Ru_site_A": 0.13, "Bader_charge_e": 0.33}, "emptiest_Ru_site_before_it_was_emptied": {"height_A": -1.03, "neighbours_A": {"Ru": [2.67, 2.67, 2.67, 2.69, 2.69, 2.69, 2.75, 2.75, 2.75], "C": [2.71], "Si": [2.86, 2.86, 2.86]}, "next_atom_beyond_those_A": 3.83, "Voronoi_volume_A3": 14.3}, "nearest_atom_to_that_site_now_A": 2.57, "Sn_to_that_A": 2.57, "over_the_lowest_form_eV": {"r²SCAN": 0.0}}, {"form": "B", "Sn": {"height_A": -1.14, "neighbours_A": {"Si": [2.61], "Ru": [2.67, 2.68, 2.69, 2.72, 2.75, 2.83, 2.85, 2.85]}, "next_atom_beyond_those_A": 3.32, "Voronoi_volume_A3": 17.0, "from_the_nearest_Ru_site_A": 0.04, "Bader_charge_e": 0.41}, "emptiest_Ru_site_before_it_was_emptied": {"height_A": -1.17, "neighbours_A": {"Si": [2.44], "Ru": [2.56, 2.59, 2.61, 2.67, 2.69, 2.69, 2.72, 2.72, 2.75]}, "next_atom_beyond_those_A": 3.34, "Voronoi_volume_A3": 14.2}, "nearest_atom_to_that_site_now_A": 2.42, "Sn_to_that_A": 2.67, "over_the_lowest_form_eV": {"r²SCAN": 0.06}}, {"form": "C", "Sn": {"height_A": -1.08, "neighbours_A": {"Ru": [2.66, 2.66, 2.73, 2.75, 2.75, 2.78, 2.84, 2.85], "C": [2.83], "Si": [2.93, 2.93, 2.96]}, "next_atom_beyond_those_A": 3.71, "Voronoi_volume_A3": 16.8, "from_the_nearest_Ru_site_A": 0.06, "Bader_charge_e": 0.63}, "emptiest_Ru_site_before_it_was_emptied": {"height_A": -1.17, "neighbours_A": {"Si": [2.44], "Ru": [2.56, 2.59, 2.61, 2.67, 2.69, 2.69, 2.72, 2.72, 2.75]}, "next_atom_beyond_those_A": 3.34, "Voronoi_volume_A3": 14.2}, "nearest_atom_to_that_site_now_A": 2.45, "Sn_to_that_A": 2.71, "over_the_lowest_form_eV": {"r²SCAN": 0.08}}, {"form": "D", "Sn": {"height_A": -1.14, "neighbours_A": {"Ru": [2.64, 2.67, 2.68, 2.73, 2.77, 2.81, 2.84, 2.98], "Si": [2.64, 3.15], "C": [3.21]}, "next_atom_beyond_those_A": 3.39, "Voronoi_volume_A3": 16.9, "from_the_nearest_Ru_site_A": 0.23, "Bader_charge_e": 0.45}, "emptiest_Ru_site_before_it_was_emptied": {"height_A": -1.17, "neighbours_A": {"Si": [2.44], "Ru": [2.56, 2.59, 2.61, 2.67, 2.69, 2.69, 2.72, 2.72, 2.75]}, "next_atom_beyond_those_A": 3.34, "Voronoi_volume_A3": 14.2}, "nearest_atom_to_that_site_now_A": 2.46, "Sn_to_that_A": 2.46, "over_the_lowest_form_eV": {"r²SCAN": 0.08}}], "lowest_form_over_the_lowest_state_of_Sn_here_eV": {"r²SCAN": 1.68, "PBEsol": 1.74, "RPBE": 1.56}, "main_hops": [{"hop": 1, "between_forms": ["B", "D"], "atoms_that_move_A": [["Sn", 2.45]], "Sn_at_the_top": {"height_A": -1.12, "neighbours_A": {"Ru": [2.5, 2.51, 2.55, 2.85, 2.92], "Si": [2.66, 3.11], "C": [3.04]}, "next_atom_beyond_those_A": 3.35, "Voronoi_volume_A3": 18.8, "Bader_charge_e": 0.52}, "top_over_its_two_ends_eV": {"r²SCAN": [0.77, 0.75]}, "top_over_the_lowest_form_eV": {"r²SCAN": 0.83}}, {"hop": 2, "between_forms": ["B", "D"], "atoms_that_move_A": [["Ru", 2.81]], "Ru_at_the_top": {"height_A": -0.71, "neighbours_A": {"Si": [2.29, 2.83, 2.9], "C": [2.46], "Sn": [2.55], "Ru": [2.61, 2.72]}, "next_atom_beyond_those_A": 3.0, "Voronoi_volume_A3": 17.1, "Bader_charge_e": -0.4}, "top_over_its_two_ends_eV": {"r²SCAN": [1.79, 1.77]}, "top_over_the_lowest_form_eV": {"r²SCAN": 1.85}}, {"hop": 3, "between_forms": ["one that isn't listed", "A"], "atoms_that_move_A": [["Ru", 2.56]], "Ru_at_the_top": {"height_A": -1.16, "neighbours_A": {"Ru": [2.36, 2.48, 2.57, 2.79, 2.85], "Si": [2.39]}, "next_atom_beyond_those_A": 3.22, "Voronoi_volume_A3": 17.8, "Bader_charge_e": -0.26}, "top_over_the_lowest_form_eV": {"r²SCAN": 1.85}}], "lowest_route_along_[2-1-10]": {"hops_in_a_repeat": 10, "repeat_A": {"[2-1-10]": 2.7, "[01-10]": 4.68}, "highest_hop": 3, "migration_barrier_eV": {"r²SCAN": 1.85, "PBEsol": 2.14, "RPBE": 1.79}}, "lowest_route_along_[01-10]": {"hops_in_a_repeat": 10, "repeat_A": {"[2-1-10]": 2.7, "[01-10]": 4.68}, "highest_hop": 3, "migration_barrier_eV": {"r²SCAN": 1.85, "PBEsol": 2.14, "RPBE": 1.79}}}, {"defect": "Sn as an interstitial, or on a site beside an interstitial Ru atom", "not_calculated": "The learned potential put this defect's forms, and any routes that it found, over 1 eV above another's."}], "result": {"in the perfect crystal": {"carried_in_r²SCAN_by": "Sn in place of Ru, with one Ru vacancy", "activation_energy_eV": {"r²SCAN": 4.78, "PBEsol": 5.06, "RPBE": 4.45}}, "along [2-1-10]": {"carried_in_r²SCAN_by": "Sn in place of Ru, with one Ru vacancy", "activation_energy_eV": {"r²SCAN": 3.53, "PBEsol": 3.88, "RPBE": 3.35}}, "along [01-10]": {"carried_in_r²SCAN_by": "Sn in place of Ru, with one Ru vacancy", "activation_energy_eV": {"r²SCAN": 3.53, "PBEsol": 3.88, "RPBE": 3.35}}, "segregation_energy_eV_negative_if_bound": {"r²SCAN": -0.82, "PBEsol": -0.78, "RPBE": -0.79}, "easiest_top_over_the_lowest_state_in_the_perfect_crystal_eV": {"r²SCAN": 2.72, "PBEsol": 3.1, "RPBE": 2.56}, "easiest_direction_less_the_perfect_crystal_eV": {"r²SCAN": -1.25, "PBEsol": -1.18, "RPBE": -1.09}, "agreement": "The methods agree on the sign. In r²SCAN, PBEsol and RPBE the activation energy is lower along the interface. They span 0.16 eV, or 13% of the largest.", "with_the_segregation_energy_counted": {"about": "That difference plus the segregation energy is the change in the activation energy of the flux of Sn, while it's dilute and in equilibrium with the perfect crystal. A strongly bound one soon fills its sites, and then gains less.", "easiest_direction_less_the_perfect_crystal_eV": {"r²SCAN": -2.06, "PBEsol": -1.96, "RPBE": -1.88}, "agreement": "The methods agree on the sign. In r²SCAN, PBEsol and RPBE that flux has a lower activation energy along the interface. They span 0.18 eV, or 9% of the largest."}, "log10_rates": {"about": "The common logarithm of (kT/h) exp(−E/kT), per second, with that activation energy as E. The prefactor is assumed, and entropies and correlation are left out, so it may be off by a few powers of ten.", "at_100_C": {"easiest direction": {"r²SCAN": -34.8, "PBEsol": -39.5, "RPBE": -32.4, "spread": 7.1}, "perfect crystal": {"r²SCAN": -51.7, "PBEsol": -55.4, "RPBE": -47.2, "spread": 8.2}}, "at_400_C": {"easiest direction": {"r²SCAN": -13.3, "PBEsol": -15.9, "RPBE": -11.9, "spread": 4.0}, "perfect crystal": {"r²SCAN": -22.6, "PBEsol": -24.7, "RPBE": -20.2, "spread": 4.5}}}}, "structures": {"of": "Sn in place of Ru, with one Ru vacancy, at the interface, relaxed in r²SCAN", "cell_A": [[8.1126, 4.6838, 0.0], [-8.1126, 4.6838, 0.0], [0.0, 0.0, 25.0647]], "interface_at_z_A": 12.53, "symbols": "Si Si Si C C C Si Si Si C C C Si Si Si C C C Ru Ru Ru Ru Ru Ru Ru Ru Ru Ru Ru Ru Si Si Si C C C Si Si Si C C C Si Si Si C C C Si Si Si C C C Si Si Si C C C Si Si Si C C C Si Si Si C C C Si Si Si C C C Si Si Si C C C Ru Ru Ru Ru Ru Ru Ru Ru Ru Ru Ru Ru Ru Ru Ru Ru Ru Ru Ru Ru Ru Ru Ru Ru Ru Ru Ru Ru Ru Ru Ru Ru Ru Ru Ru Ru Ru Ru Ru Ru Ru Ru Ru Ru Ru Ru Ru Ru Ru Ru Ru Ru Ru Ru Ru Ru Ru Ru Ru Ru Ru Ru Ru Ru Ru Ru Ru Ru Ru Ru Sn", "lowest_form_A": [[2.74, 1.61, 21.24], [0.05, 0.05, 21.24], [0.04, 3.16, 21.24], [-1.76, 3.17, 21.89], [0.94, 1.61, 21.71], [3.65, 0.05, 21.92], [0.03, 6.3, 21.24], [-2.66, 4.74, 21.24], [-2.66, 7.84, 21.24], [-4.46, 7.85, 21.89], [-1.76, 6.29, 21.71], [0.94, 4.73, 21.92], [5.44, 6.3, 21.24], [2.75, 4.74, 21.24], [2.75, 7.84, 21.24], [0.94, 7.85, 21.89], [3.65, 6.29, 21.71], [6.35, 4.73, 21.92], [-0.41, 3.94, 23.75], [0.94, 1.61, 23.8], [3.64, 1.61, 23.75], [2.3, 3.95, 23.75], [-3.11, 8.63, 23.75], [-1.76, 6.29, 23.8], [0.94, 6.29, 23.75], [-0.4, 8.64, 23.75], [2.3, 8.63, 23.75], [3.65, 6.29, 23.8], [6.34, 6.29, 23.75], [5.0, 8.64, 23.75], [2.79, 1.62, 13.66], [-2.72, 4.7, 13.68], [0.04, 3.16, 13.89], [-1.77, 3.18, 14.39], [0.96, 1.58, 14.28], [3.64, 0.05, 14.38], [3.64, 0.05, 16.24], [-1.77, 3.17, 16.26], [0.95, 1.6, 16.21], [-0.85, 1.61, 16.84], [1.84, 0.05, 16.86], [1.84, 3.16, 16.85], [1.84, 3.16, 18.73], [-0.85, 1.61, 18.73], [1.84, 0.05, 18.73], [0.03, 0.03, 19.34], [0.04, 3.19, 19.34], [2.77, 1.61, 19.34], [0.11, 6.31, 13.68], [-5.39, 9.37, 13.67], [-2.69, 7.91, 13.68], [-4.46, 7.86, 14.38], [-1.76, 6.3, 14.22], [0.95, 4.73, 14.39], [0.95, 4.74, 16.26], [-4.46, 7.86, 16.24], [-1.76, 6.3, 16.18], [-3.55, 6.3, 16.83], [-0.87, 4.75, 16.84], [-0.86, 7.84, 16.83], [-0.86, 7.85, 18.72], [-3.55, 6.29, 18.72], [-0.86, 4.74, 18.73], [-2.67, 4.72, 19.34], [-2.67, 7.87, 19.34], [0.06, 6.29, 19.34], [5.5, 6.29, 13.67], [0.02, 9.38, 13.65], [2.72, 7.91, 13.67], [0.95, 7.86, 14.38], [3.65, 6.3, 14.23], [6.36, 4.74, 14.38], [6.35, 4.73, 16.24], [0.94, 7.86, 16.24], [3.65, 6.29, 16.18], [1.86, 6.3, 16.84], [4.54, 4.74, 16.84], [4.54, 7.84, 16.84], [4.54, 7.84, 18.73], [1.86, 6.29, 18.73], [4.54, 4.74, 18.72], [2.74, 4.72, 19.34], [2.74, 7.87, 19.34], [5.47, 6.29, 19.34], [0.94, 0.04, 0.76], [-0.42, 2.39, 0.76], [2.3, 2.4, 0.76], [3.65, 0.05, 0.77], [-0.41, 3.95, 2.9], [0.94, 1.61, 2.91], [3.64, 1.61, 2.88], [2.3, 3.95, 2.88], [-0.42, 2.39, 5.02], [0.94, 0.03, 5.02], [3.64, 0.04, 5.04], [2.3, 2.39, 5.03], [0.95, 1.6, 7.14], [-0.41, 3.95, 7.16], [2.3, 3.94, 7.15], [3.65, 1.62, 7.18], [-0.4, 2.34, 9.19], [0.94, 0.08, 9.26], [3.63, 0.06, 9.28], [2.26, 2.37, 9.26], [2.42, 4.0, 11.35], [3.56, 1.64, 11.34], [-1.76, 4.72, 0.76], [-3.12, 7.08, 0.76], [-0.4, 7.08, 0.76], [0.94, 4.73, 0.77], [-3.11, 8.63, 2.88], [-1.76, 6.29, 2.9], [0.94, 6.29, 2.88], [-0.41, 8.63, 2.88], [-3.11, 7.07, 5.02], [-1.77, 4.73, 5.02], [0.95, 4.73, 5.04], [-0.41, 7.07, 5.03], [-1.76, 6.29, 7.16], [-3.11, 8.63, 7.17], [-0.4, 8.61, 7.17], [0.95, 6.3, 7.16], [-3.09, 7.08, 9.28], [-1.79, 4.74, 9.25], [0.97, 4.72, 9.23], [-0.41, 7.03, 9.29], [-1.81, 6.37, 11.48], [-3.09, 8.6, 11.34], [-0.37, 8.69, 11.34], [0.92, 6.31, 11.37], [3.65, 4.72, 0.76], [2.28, 7.08, 0.76], [5.01, 7.08, 0.76], [6.35, 4.73, 0.77], [2.3, 8.63, 2.88], [3.65, 6.29, 2.9], [6.35, 6.29, 2.88], [5.0, 8.64, 2.88], [2.3, 7.07, 5.02], [3.65, 4.73, 5.02], [6.35, 4.72, 5.04], [5.0, 7.08, 5.03], [3.65, 6.3, 7.18], [2.29, 8.64, 7.16], [4.99, 8.63, 7.16], [6.35, 6.29, 7.14], [2.3, 7.06, 9.28], [3.66, 4.74, 9.26], [6.38, 4.73, 9.26], [5.0, 7.08, 9.29], [3.65, 6.33, 11.43], [2.3, 8.59, 11.34], [4.95, 8.67, 11.37], [6.27, 6.22, 11.36], [-0.35, 3.82, 11.44]], "top_of_the_easiest_route_A": [[2.74, 1.61, 21.24], [0.05, 0.05, 21.24], [0.04, 3.16, 21.24], [-1.76, 3.17, 21.89], [0.94, 1.61, 21.71], [3.65, 0.05, 21.92], [0.03, 6.3, 21.24], [-2.66, 4.74, 21.24], [-2.66, 7.84, 21.24], [-4.46, 7.85, 21.89], [-1.76, 6.29, 21.71], [0.94, 4.73, 21.92], [5.44, 6.3, 21.24], [2.75, 4.74, 21.24], [2.75, 7.84, 21.24], [0.94, 7.85, 21.89], [3.65, 6.29, 21.71], [6.35, 4.73, 21.92], [-0.41, 3.94, 23.75], [0.94, 1.61, 23.8], [3.64, 1.61, 23.75], [2.3, 3.95, 23.75], [-3.11, 8.63, 23.75], [-1.76, 6.29, 23.8], [0.94, 6.29, 23.75], [-0.4, 8.64, 23.75], [2.3, 8.63, 23.75], [3.65, 6.29, 23.8], [6.34, 6.29, 23.75], [5.0, 8.64, 23.75], [2.74, 1.65, 13.72], [-2.71, 4.7, 13.69], [0.03, 3.18, 13.92], [-1.78, 3.19, 14.41], [0.92, 1.61, 14.34], [3.63, 0.08, 14.37], [3.64, 0.06, 16.24], [-1.78, 3.18, 16.27], [0.93, 1.61, 16.24], [-0.86, 1.62, 16.86], [1.84, 0.06, 16.86], [1.84, 3.17, 16.85], [1.84, 3.17, 18.74], [-0.86, 1.61, 18.74], [1.84, 0.06, 18.74], [0.03, 0.04, 19.34], [0.03, 3.19, 19.34], [2.76, 1.61, 19.34], [0.11, 6.32, 13.69], [-5.4, 9.39, 13.66], [-2.68, 7.93, 13.67], [-4.46, 7.87, 14.36], [-1.76, 6.31, 14.21], [0.94, 4.75, 14.4], [0.95, 4.75, 16.26], [-4.47, 7.87, 16.23], [-1.76, 6.3, 16.18], [-3.55, 6.3, 16.83], [-0.87, 4.76, 16.84], [-0.87, 7.85, 16.84], [-0.87, 7.85, 18.73], [-3.56, 6.3, 18.72], [-0.87, 4.75, 18.73], [-2.68, 4.72, 19.34], [-2.67, 7.88, 19.34], [0.06, 6.3, 19.34], [5.49, 6.3, 13.68], [0.02, 9.4, 13.68], [2.72, 7.91, 13.69], [0.94, 7.88, 14.39], [3.64, 6.31, 14.25], [6.35, 4.75, 14.39], [6.34, 4.74, 16.24], [0.94, 7.87, 16.25], [3.64, 6.3, 16.19], [1.86, 6.31, 16.85], [4.54, 4.75, 16.84], [4.53, 7.86, 16.85], [4.54, 7.85, 18.73], [1.85, 6.3, 18.73], [4.54, 4.74, 18.73], [2.73, 4.72, 19.34], [2.74, 7.88, 19.35], [5.46, 6.3, 19.34], [0.95, 0.03, 0.76], [-0.42, 2.39, 0.76], [2.31, 2.39, 0.76], [3.65, 0.05, 0.76], [-0.41, 3.94, 2.89], [0.95, 1.6, 2.9], [3.65, 1.6, 2.89], [2.3, 3.94, 2.87], [-0.41, 2.38, 5.01], [0.95, 0.02, 5.02], [3.65, 0.03, 5.03], [2.31, 2.38, 5.01], [0.96, 1.59, 7.1], [-0.41, 3.94, 7.16], [2.31, 3.96, 7.09], [3.67, 1.6, 7.14], [-0.39, 2.31, 9.18], [0.99, 0.07, 9.24], [3.63, 0.06, 9.28], [2.3, 2.41, 9.12], [2.34, 1.37, 11.38], [2.41, 3.94, 11.35], [-1.76, 4.72, 0.76], [-3.12, 7.07, 0.76], [-0.4, 7.08, 0.76], [0.94, 4.73, 0.76], [-3.11, 8.62, 2.87], [-1.76, 6.28, 2.89], [0.95, 6.28, 2.88], [-0.4, 8.63, 2.88], [-3.1, 7.06, 5.01], [-1.76, 4.72, 5.02], [0.94, 4.72, 5.03], [-0.4, 7.06, 5.03], [-1.76, 6.29, 7.16], [-3.1, 8.61, 7.16], [-0.4, 8.61, 7.17], [0.94, 6.28, 7.15], [-3.12, 7.02, 9.31], [-1.77, 4.74, 9.27], [0.98, 4.69, 9.22], [-0.41, 7.04, 9.29], [-1.78, 6.33, 11.5], [-3.02, 8.56, 11.32], [-0.24, 8.82, 11.34], [0.88, 6.28, 11.36], [3.65, 4.72, 0.76], [2.29, 7.07, 0.76], [5.01, 7.08, 0.76], [6.36, 4.73, 0.76], [2.3, 8.63, 2.87], [3.65, 6.28, 2.89], [6.36, 6.28, 2.88], [5.0, 8.63, 2.87], [2.3, 7.06, 5.01], [3.67, 4.72, 5.02], [6.36, 4.72, 5.03], [5.0, 7.07, 5.03], [3.67, 6.28, 7.17], [2.31, 8.61, 7.15], [5.0, 8.62, 7.15], [6.35, 6.27, 7.14], [2.3, 7.0, 9.24], [3.68, 4.7, 9.27], [6.39, 4.72, 9.25], [5.01, 7.08, 9.28], [3.68, 6.22, 11.39], [2.32, 8.37, 11.35], [4.94, 8.71, 11.38], [6.24, 6.22, 11.36], [-0.33, 3.76, 11.45]]}, "run_times": ["search for forms and paths on the learned potential PET-OMAD, 5 runs (155 to 156 atoms): 2 to 154 s each on 8 vCPUs (AMD EPYC, Intel Xeon).", "search for forms and paths on the learned potential PET-OMAD, 2 runs (155 to 157 atoms): 454 to 3,294 s each on 16 vCPUs (Intel Xeon).", "force constants on the learned potential PET-OMAD, from which DFT's optimiser starts, 6 runs (155 to 156 atoms): 35 to 98 s each on 8 vCPUs (AMD EPYC, Intel Xeon).", "r²SCAN relaxations of forms, paths and saddles in the DFT code, 7 runs (155 to 156 atoms): 29 to 94 s each on one H100.", "r²SCAN single point, with a search for lower electronic states, in the DFT code, 8 runs (155 to 156 atoms): 44 to 83 s each on one H100.", "PBEsol stresses of the perfect crystal, for its lattice, in the DFT code (2 atoms): 13 s on 16 vCPUs (AMD EPYC).", "PBEsol single point, with a search for lower electronic states, in the DFT code, 5 runs (155 to 156 atoms): 23 to 43 s each on one H100.", "RPBE stresses of the perfect crystal, for its lattice, in the DFT code (2 atoms): 13 s on 16 vCPUs (AMD EPYC).", "RPBE single point, with a search for lower electronic states, in the DFT code, 5 runs (155 to 156 atoms): 24 to 36 s each on one H100.", "r²SCAN single point, with a search for lower electronic states, in the DFT code (156 atoms): 41 s on one H200.", "PBEsol single point, with a search for lower electronic states, in the DFT code (156 atoms): 254 s on 16 vCPUs (AMD EPYC).", "RPBE single point, with a search for lower electronic states, in the DFT code (156 atoms): 266 s on 16 vCPUs (AMD EPYC).", "search for forms and paths on the learned potential PET-MAD, 7 runs (95 to 97 atoms): 2 to 2,326 s each on 8 vCPUs (AMD EPYC, Intel Xeon).", "r²SCAN relaxations of forms, paths and saddles in the DFT code, 7 runs (95 to 96 atoms): 186 to 568 s each on 8 vCPUs (AMD EPYC, AMD EPYC 9755).", "r²SCAN single point, with a search for lower electronic states, in the DFT code, 7 runs (95 to 96 atoms): 676 to 1,143 s each on 8 vCPUs (AMD EPYC, AMD EPYC 9755).", "PBEsol single point, with a search for lower electronic states, in the DFT code, 5 runs (95 to 96 atoms): 264 to 659 s each on 8 vCPUs (AMD EPYC, AMD EPYC 9755).", "RPBE single point, with a search for lower electronic states, in the DFT code, 5 runs (95 to 96 atoms): 291 to 644 s each on 8 vCPUs (AMD EPYC, AMD EPYC 9755)."]}